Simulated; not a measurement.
{"formula": "PbCrSn2Cl8", "space_group": "P-1", "property": "band gap", "method": {"name": "HSE06, without phonons or spin–orbit coupling, but for the values that name the coupling", "program": "dft", "known_error": "In our tests on 44 magnetic insulators of 3d metals, HSE06 missed the measured gap, mostly an edge of absorption, by 0.7 eV on average, and was usually too wide."}, "notes": ["Whether the gap is direct is judged in the zone of the magnetic cell, which is twice as large as the crystal's primitive cell and folds its bands.", "Excitations within a partly filled d shell can absorb light far below this gap.", "That is with the moments along c, and is only an estimate, since a magnet's band edges may be other states in the two methods.", "The remaining notes are on the crystal's structure and ground state.", "r²SCAN+U+rVV10 can choose the wrong magnetic order, or give one to a crystal that really has none."], "structure": {"cell": {"a": 5.916, "b": 6.733, "c": 8.445, "alpha": 88.43, "beta": 89.56, "gamma": 87.51}, "sites": [["Pb", "1a", 0, 0, 0], ["Cr", "1b", 0, 0, 0.5], ["Sn", "2i", 0.5305, 0.4929, 0.7331], ["Cl", "2i", 0.2135, 0.8277, 0.7127], ["Cl", "2i", 0.2581, 0.8974, 0.2917], ["Cl", "2i", 0.2475, 0.3428, 0.5431], ["Cl", "2i", 0.2669, 0.3347, 0.9607]], "relaxed_in": "r²SCAN+U+rVV10 (U = 1 eV on Cr)", "starting_structure": "a calculated one from the Alexandria database"}, "values": {"band_gap_eV": 2.84, "gap_type": "indirect", "least_direct_gap_eV": 3.0, "band_gap_with_spin_orbit_eV": 2.77, "sizes_of_the_largest_moments_within_atomic_spheres_μB": {"Cr": 3.47}}, "ground_state": {"method": "r²SCAN+U+rVV10", "program": "dft", "energy_above_hull_meV_per_atom": 70, "band_gap_eV": 1.5, "band_gap_with_spin_orbit_eV": 1.43, "magnetic_order": "antiferromagnetic"}, "notes_on_the_results": {"notes": ["The gap with spin–orbit coupling is HSE06's, less the 0.07 eV that the coupling takes from the gap in r²SCAN+U+rVV10 on this structure."]}, "run_times": {"this_property": ["HSE06 single point with band energies (24 atoms, 12 k-points, bands at 6 k-points, spin-polarised): 59 s on 32 vCPUs (Intel Xeon)."]}}